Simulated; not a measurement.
{"formula": "SrCa3Br8", "space_group": "R-3m", "property": "refractive index and optical absorption", "method": {"name": "r²SCAN+rVV10 by independent particles, moved to HSE06's gap, without excitons, local fields, phonons or spin–orbit coupling", "program": "dft", "known_error": "In our tests on 54 crystals with direct gaps over 1.2 eV, it missed the refractive index measured below the gap by 3% on average, while Abbe numbers were about a quarter too high, and absorption near the edge was often only half the measured."}, "notes": ["Local fields would lower the index and the absorption most for light polarised perpendicular to its layers. In our tests on four layered semiconductors, that index less the one within the layers was 0.2 to 0.6 too high, so a large birefringence may be half the real one, and a small one many times too small or of the wrong sign.", "The onsets rest on HSE06's gap, which is too narrow in such halides, and leave out excitons, which lower a real edge and so take back part of that error. In our tests on five, that gap lay from 1.5 eV under the measured edge of absorption to 0.3 above it.", "The remaining notes are on the crystal's structure and ground state.", "The gap of a halide in r²SCAN+rVV10 is typically 25 to 35% too narrow, by our tests."], "caution": "Some of these results are doubtful; see the notes after them.", "values": {"refractive_index_at_long_wavelengths": 1.75, "electronic_permittivity": 3.08, "refractive_index_at_589_nm": 1.78, "refractive_index_at_589_nm_by_polarisation": {"across c": 1.8, "along c": 1.76}, "birefringence_at_long_wavelengths": 0.029, "birefringence_at_589_nm": 0.031, "abbe_number": 36, "onset_of_direct_absorption_at_1_per_μm_eV": 6.1, "onset_above_band_gap_eV": 0.43, "onset_of_direct_absorption_at_10_per_μm_eV": 6.45, "direct_absorption_at_589_nm_per_μm": 0, "efficiency_of_an_ideal_solar_cell_0.5_μm_thick_by_direct_absorption_percent": 0.0}, "structure": {"cell": {"a": 8.642, "c": 18.519}, "sites": [["Sr", "3a", 0, 0, 0], ["Ca", "9e", 0.5, 0, 0], ["Br", "6c", 0, 0, 0.2502], ["Br", "18h", 0.1599, 0.8401, 0.583]], "relaxed_in": "r²SCAN+rVV10", "starting_structure": "a calculated one from the Alexandria database"}, "ground_state": {"method": "r²SCAN+rVV10", "program": "dft", "energy_above_hull_meV_per_atom": 20, "magnetic_order": "none"}, "notes_on_the_results": {"notes": ["Every transition is moved up by 0.77 eV, which makes the least direct gap 5.67 eV, as in HSE06. That is also its band gap.", "The transition across r²SCAN+rVV10's least direct gap, at Γ, is forbidden or nearly so: its Kane energy 2|p|²/m is under 0.01 eV. The first transition at that point whose mean Kane energy is 1 eV or more lies 0.31 eV higher.", "Direct absorption that is under 1 per μm, but can still matter in a thick piece, begins at the least direct gap of 5.67 eV.", "Some polarisation reaches 1 per μm at 5.99 eV, and at 6.26 eV all of them do, a spread of 0.27 eV. By axis, it is first reached at 6.26 eV across c and 5.99 eV along c.", "Up to 13 eV, the mean ε₂, smoothed by 0.1 eV, has peaks of 5.1 at 7.2 eV and 5.5 at 8.8 eV.", "Spin–orbit coupling, which is left out, narrows the band gap by 0.08 eV, and may move the onsets by as much."]}, "run_times": {"this_property": ["HSE06 single point with band energies (12 atoms, 16 k-points, bands at 2 k-points): 24 s on 16 vCPUs (Intel Xeon).", "r²SCAN+rVV10 single point with independent-particle optics (12 atoms, 50 k-points, 137 bands, k·p interpolation between the k-points): 1.8 min on 4 vCPUs (Intel Xeon).", "r²SCAN+rVV10 single point with independent-particle optics (12 atoms, 50 k-points, 1 k-point for the optics, 58 empty bands): 50 s on 4 vCPUs (Intel Xeon).", "Together these used 17 vCPU-minutes."]}}